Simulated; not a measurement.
{"formula": "MnPtIrO6", "space_group": "P-31c", "property": "orbital make-up of the electronic states", "method": {"name": "r²SCAN+U (U = 1.7 eV on Mn), with Löwdin's projections of the states", "program": "our DFT code", "known_error": "In our tests on eleven compounds of Cr to Ni, VASP's U, which acts on other orbitals than our DFT code's, gave the d states 1 to 9 points more of the valence edge, in one made the lowest empty state another band's, and moved the d states' centre up by up to 0.4 eV and the anion's p down by up to 0.6 in the five where those were compared, while another choice of orbitals often changes a share by 10 to 60% of itself."}, "notes": ["Our DFT code projects the states on free atoms' orbitals, made orthogonal by Löwdin's method, and our own script averages over energy, so counts and shares are approximate.", "A shell's centre is the mean energy of the middle 80% of its filled states, over all its element's atoms, and its marks are the means around their 10% and 90% points. Its count includes its share of the bonds, so a formally empty shell has one too.", "What a shell has below the lowest energy that is counted, as in the 2s bands of N, O and F, is left out, so its count can be short.", "Energies are from the Fermi level, and states are counted down to −12 eV. A shell may have gaps between its marks, so its centre is a mean and needn't be a level. Weight in a distant band can pull a mark far out, and the centre too.", "The U lowers the filled states of the shell that it acts on and raises the empty ones, so these figures depend on its size.", "Densities of states are of both spins, and are converged to about 5%, except beside narrow peaks and in dips. Those at the Fermi level are averaged over about 0.1 eV, so beside a steep edge they take in its tail.", "The rest of the states lies in shells that aren't named, such as most elements' outer s, or in no orbital, as between the atoms. Most metals' empty p shells aren't projected on, so their neighbours' counts and shares take in part of that weight.", "These states are calculated without spin–orbit coupling, which would split Ir 5d and Pt 5d.", "The remaining notes are on the crystal's structure and ground state.", "The magnetic orders were compared without spin–orbit coupling, which is strong on Ir, and can change which is lowest.", "r²SCAN+U can choose the wrong magnetic order, or give one to a crystal that really has none."], "caution": "The crystal's structure or ground state is in some doubt; see the notes after the results.", "structure": {"cell": {"a": 5.12, "c": 8.762}, "sites": [["Mn", "2b", 0, 0, 0], ["Pt", "2c", "1/3", "2/3", 0.25], ["Ir", "2d", "2/3", "1/3", 0.25], ["O", "12i", 0.0072, 0.3537, 0.629]], "relaxed_in": "r²SCAN+U (U = 1.7 eV on Mn)", "starting_structure": "a calculated one from the Alexandria database"}, "values": {"filled_shells": {"Mn 3d": {"electrons_per_atom": 5.0, "centre_eV": -3.28, "lower_mark_eV": -5.9, "upper_mark_eV": -0.9}, "Pt 5d": {"electrons_per_atom": 7.5, "centre_eV": -4.38, "lower_mark_eV": -7.5, "upper_mark_eV": -0.9}, "Ir 5d": {"electrons_per_atom": 6.3, "centre_eV": -4.63, "lower_mark_eV": -7.7, "upper_mark_eV": -0.7}, "O 2p": {"electrons_per_atom": 4.9, "centre_eV": -4.28, "lower_mark_eV": -7.4, "upper_mark_eV": -1.0}}, "states_at_the_fermi_level_per_eV_per_atom": 0.26, "mean_states_per_eV_per_atom_in_ranges_from_the_fermi_level": {"−1.5 to 0 eV": 0.62, "−0.3 to 0 eV": 0.28, "0 to 0.3 eV": 0.2, "0 to 1.5 eV": 0.22}, "shares_at_the_fermi_level_percent": {"O 2p": 48, "Ir 5d": 20, "Pt 5d": 14, "Mn 3d": 14, "the rest": 4}, "states_at_the_fermi_level_per_eV_per_atom_of_its_element": {"Mn 3d": 0.33, "Pt 5d": 0.33, "Ir 5d": 0.46, "O 2p": 0.19}}, "ground_state": {"method": "r²SCAN+U", "program": "our DFT code", "energy_above_hull_meV_per_atom": 127, "magnetic_order": "ferrimagnetic"}, "notes_on_the_results": {"notes": ["Within 1.5 eV of the Fermi level the density of states, per eV and atom and averaged over about 0.1 eV, is highest (0.85) at −0.50 eV. It stays above half of that from −1.73 to −0.28 eV, which reaches beyond those 1.5 eV. Within 1.5 eV of the Fermi level it is lowest (0.000) at the upper end of that range.", "The remaining notes are on the crystal's structure and ground state.", "The electrons with a U may settle in several states, and this is the lowest that a search found in this cell.", "The crystal comes out as a metal with its U, which suits insulators: a U favours moments, and an order of charges or orbitals that would open a gap can be missed."]}, "run_times": {"this_property": ["Our DFT code, r²SCAN+U single point with density of states (18 atoms, 256 k-points, 1,800-point k-mesh for the density of states, spin-polarised): 36 s on 16 vCPUs (AMD EPYC)."]}}